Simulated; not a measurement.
{"formula": "ZrTeSe4", "space_group": "P2/m", "property": "refractive index and optical absorption", "method": {"name": "r²SCAN+rVV10 by independent particles, moved to HSE06's gap, without excitons, local fields, phonons or spin–orbit coupling", "program": "dft", "known_error": "In our tests on 54 crystals with direct gaps over 1.2 eV, it missed the refractive index measured below the gap by 3% on average, while Abbe numbers were about a quarter too high, and absorption near the edge was often only half the measured."}, "notes": ["Local fields would lower the index and the absorption most for light polarised perpendicular to its layers. In our tests on four layered semiconductors, that index less the one within the layers was 0.2 to 0.6 too high, so a large birefringence may be half the real one, and a small one many times too small or of the wrong sign. If p, d or f levels of Te form a band edge, spin–orbit coupling mixes them, which can shrink the spread between polarisations.", "The onsets share the error of HSE06's gap. In our tests on 150 semiconductors to which it gave 1 to 4 eV, HSE06 missed the measured gap by 0.3 eV on average, and was up to about 1 eV too narrow in ionic ones.", "Coordinates of k are in the reciprocal axes of the conventional cell.", "The remaining notes are on the crystal's structure and ground state.", "Without spin–orbit coupling, a narrow gap in r²SCAN+rVV10 of a compound of Sb, Te, Hg or Tl can be too wide as well as too narrow.", "With spin–orbit coupling a gap in r²SCAN+rVV10 is usually too narrow, so it needn't be nearer the real one than the gap without."], "caution": "Some of these results are doubtful; see the notes after them.", "structure": {"cell": {"a": 6.147, "b": 3.86, "c": 6.817, "beta": 90.52}, "sites": [["Zr", "1a", 0, 0, 0], ["Te", "1f", 0, 0.5, 0.5], ["Se", "2m", 0.259, 0, 0.3225], ["Se", "2n", 0.253, 0.5, 0.8403]], "relaxed_in": "r²SCAN+rVV10", "starting_structure": "a calculated one from the Alexandria database"}, "values": {"refractive_index_at_long_wavelengths": 3.89, "electronic_permittivity": 15.1, "refractive_index_at_589_nm": 4.61, "refractive_index_at_589_nm_by_polarisation": {"along c": 4.5, "along a": 3.71, "along b": 5.69}, "birefringence_at_long_wavelengths": 1.132, "birefringence_at_589_nm": 1.981, "abbe_number": null, "onset_of_direct_absorption_at_1_per_μm_eV": 1.27, "onset_above_band_gap_eV": 0.13, "onset_of_direct_absorption_at_10_per_μm_eV": 1.64, "direct_absorption_at_589_nm_per_μm": 55, "efficiency_of_an_ideal_solar_cell_0.5_μm_thick_by_direct_absorption_percent": 29.3}, "ground_state": {"method": "r²SCAN+rVV10", "program": "dft", "energy_above_hull_meV_per_atom": 65, "magnetic_order": "none"}, "notes_on_the_results": {"notes": ["Every transition is moved up by 0.27 eV, which makes the least direct gap 1.20 eV, as in HSE06. The band gap in HSE06 is 1.14 eV, and without phonons nothing is absorbed between the two.", "The transition across r²SCAN+rVV10's least direct gap, at the zone-boundary point k = (0, 0, 0.5), is allowed: its Kane energy 2|p|²/m is 2.16 eV, as a mean over polarisations.", "Some polarisation reaches 1 per μm at 1.23 eV, and at 1.57 eV all of them do, a spread of 0.34 eV. The first polarisation lies at 13° from c and the last along b, 90° apart.", "Up to 8 eV, the mean ε₂, smoothed, has peaks of 22 at 2.1 eV and 19 at 3.4 eV.", "Light of 589 nm lies above the direct gap, so the index there is the real part of a complex one, which we haven't tested and which can change fast with the wavelength. The mean index doesn't rise from 656 nm to 486, where it is 5.35 and 3.69, so it has no Abbe number.", "Sunlight (AM1.5G) offers 42.7 mA/cm² above the band gap of 1.14 eV, of which a film 500 nm thick on a mirror, with no reflection at its front, absorbs 37.5 by direct transitions. With only the radiative loss of a perfect absorber with that gap, a film's efficiency would be 29.3%.", "Spin–orbit coupling, which is left out, narrows the least direct gap by 0.13 eV, and may move the onsets by as much."]}, "run_times": {"this_property": ["HSE06 single point with band energies (6 atoms, 96 k-points, bands at 5 k-points): 23 s on 16 vCPUs (AMD EPYC).", "r²SCAN+rVV10 single point with independent-particle optics, 2 runs (6 atoms, 210 k-points): 23 s (1 k-point for the optics, 15 empty bands) and 9.1 min (35 empty bands) on 4 vCPUs (AMD EPYC).", "Together these used 44 vCPU-minutes."]}}